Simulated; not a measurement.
{"formula": "Ho2Ni12As7", "space_group": "P-6", "property": "plasma frequency and Fermi velocity", "method": {"name": "r²SCAN", "program": "Our DFT code and BoltzTraP2 26.3.1", "known_error": "In our tests on 28 metals, its plasma frequencies missed the measured ones by 13% in the median and were mostly too high, most of all in the magnets Fe and FeSn, at 1.7 and 2.6 times the measured."}, "notes": ["BoltzTraP2 interpolated the bands from 234 irreducible k-points. The sums over the Fermi surface are at 300 K, without spin–orbit coupling. The plasma frequency is Drude's, unscreened. All electrons are taken to have one mean free path λ, which isn't calculated. Correlations that make electrons heavier are left out.", "The remaining notes are on the crystal's structure and ground state.", "Ho is calculated as trivalent, with its 4f electrons held in the core, so their moment and levels are left out. Its PAW file is pslibrary's, regenerated with an added f projector that was set by agreement with VASP."], "values": {"plasma_frequency_eV": 1.95, "rms_fermi_velocity_1e5_m_per_s": 1.92, "resistivity_times_mean_free_path_1e-16_ohm_m2": 27.9, "lowest_plasma_frequency_eV": 1.29, "highest_plasma_frequency_eV": 2.84, "resistivity_times_mean_free_path_along_best_axis_1e-16_ohm_m2": 14.6, "resistivity_times_mean_free_path_along_worst_axis_1e-16_ohm_m2": 51.2}, "structure": {"cell": {"a": 9.278, "c": 3.795}, "sites": [["Ho", "1a", 0, 0, 0], ["Ho", "1d", "1/3", "2/3", 0.5], ["Ni", "3j", 0.1037, 0.3917, 0], ["Ni", "3j", 0.3873, 0.2054, 0], ["Ni", "3k", 0.0437, 0.76, 0.5], ["Ni", "3k", 0.5516, 0.1225, 0.5], ["As", "1e", "2/3", "1/3", 0], ["As", "3j", 0.0719, 0.6226, 0], ["As", "3k", 0.2599, 0.0357, 0.5]], "relaxed_in": "r²SCAN", "starting_structure": "a calculated one from the Materials Project"}, "ground_state": {"method": "r²SCAN", "program": "our DFT code", "energy_above_hull_meV_per_atom": 0, "magnetic_order_without_4f_moments": "none"}, "notes_on_the_results": {"notes": ["The plasma frequency is 1.29 eV in the ab plane and 2.84 along c, with a root mean square of 1.95. On their own k-mesh, these sums have 0.53 states per eV and atom at the Fermi level.", "The resistivity times λ is 51.2 × 10⁻¹⁶ Ω m² in the ab plane and 14.6 along c, with a harmonic mean of 27.9."]}, "run_times": {"this_property": ["Our DFT code, r²SCAN single point with band energies, 5 runs (21 atoms, 275 k-points): from 26 s (bands at 35 k-points) to 1.9 min (bands at 320 k-points) on 16 vCPUs (AMD EPYC), summing to 5.6 min.", "BoltzTraP2, band interpolation and Boltzmann transport, 3 runs (21 atoms, 9 bands): from 3 s (35 irreducible k-points) to 4 s (234 irreducible k-points) on 4 vCPUs (AMD EPYC), summing to 11 s.", "Together these used 90 vCPU-minutes."]}}